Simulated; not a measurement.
{"formula": "YNi2Ge2", "space_group": "I4/mmm", "property": "dilute substitutional solute", "of": {"solute": "Bi"}, "method": {"name": "r²SCAN supercell, relaxed in a fixed cell and corrected for its strain", "program": "dft", "known_error": "In pure non-magnetic metals, plain r²SCAN missed 22 measured heats of solution by 0.13 eV on average and up to 0.5, 32 changes of volume by 0.6 Å³ and up to 3.8, with transition metals' the worst, and 18 bindings with a vacancy by 0.07 eV and up to 0.2, and all three heats at saturation were 0.3 to 0.7 eV too high; no compound was checked."}, "notes": ["One atom of Bi took the place of one of Ge or Y or Ni in a supercell of 60 atoms that repeats every 9.9 Å, and the atoms were relaxed in the fixed cell. Each of three unlike sites was calculated."], "values": {"replaces": "Ge", "heat_of_solution_from_its_element_eV": 0.44, "chemical_potential_of_the_replaced_atom_for_that_heat_from_its_element_eV": -0.95, "heat_of_solution_at_saturation_eV": 0.95, "change_of_volume_Å3_per_solute_atom": 12.5}, "structure": {"cell": {"a": 4.042, "c": 9.736}, "sites": [["Y", "2a", 0, 0, 0], ["Ni", "4d", 0, 0.5, 0.25], ["Ge", "4e", 0, 0, 0.3703]], "relaxed_in": "r²SCAN", "starting_structure": "a calculated one from the Materials Project"}, "ground_state": {"method": "r²SCAN", "program": "dft", "energy_above_hull_meV_per_atom": 0, "magnetic_order": "none"}, "notes_on_the_results": {"notes": ["Its heat of solution on Ge is 0.44 eV, counted from rhombohedral Bi (space group R-3m). That is for the growth of the host that favours the solute most, with a chemical potential, counted from the element at 0 K, of −0.95 eV for Ge, in equilibrium with solid YNi₃Ge₂ from Alexandria and solid YNiGe from the Materials Project. The heat would be 1.46 eV on Y and 2.88 eV on Ni, in the growth that favours each. So those differences needn't be site preferences. The Bi prefers the site of Ge to that of Y by 2.15 eV where the host is grown poorest in Ge, the site of Ge to that of Y by 0.08 eV where it is poorest in Y, and the site of Ge to that of Y by 0.40 eV where it is poorest in Ni. At saturation the heat on Ge is 0.95 eV, with chemical potentials, counted from the elements at 0 K, of 0.00 eV for Bi and −0.44 eV for Ge, in equilibrium with elemental Bi, solid YBi from the Materials Project and solid YNi₅Ge₃ from the Materials Project. The higher the heat at saturation, the less dissolves.", "With the Bi on Ge, relaxing moves the nearest atoms: 4 Ni by 0.28 Å outwards; 1 Ge by 0.14 Å outwards. The Bi ends 0.11 Å off the site, and as nearest neighbours has 4 Ni at 2.57 Å and 1 Ge at 2.77 Å. By the cell's stress and the host's bulk modulus, each atom of Bi would swell the crystal by 12.5 Å³, or 79% of a mean atom's volume. For the fixed cell's strain, 0.04 eV has been taken off its energy there. For a large misfit, larger cells changed the heats by up to 0.2 eV in our three tests, and may change them by more. This state has no moments, and no run started with one on the solute.", "On Y the Bi would change the volume by +4.4 Å³, and has 8 Ni at 3.13 Å and 10 Ge at 3.19 to 3.62 Å. On Ni it would change the volume by +19.8 Å³, and has 4 Ge at 2.69 Å and 4 Ni at 2.81 to 2.87 Å.", "No site between the atoms was calculated. Each cell was relaxed again after the Bi had been pushed 0.3 Å off its place, so that no symmetry could hold it. That gained no more than 0.02 eV. A lower form may still have been missed. Zero-point motion and the entropy of vibrations are left out."]}, "run_times": {"this_property": ["Choice of a supercell: 2 s on 16 vCPUs (AMD EPYC).", "r²SCAN single point, 3 runs (5 atoms, 2,100 k-points): 44 to 49 s each on 4 vCPUs (AMD EPYC), summing to 2.4 min.", "r²SCAN single point, 6 runs (60 atoms): from 64 s (18 k-points, spin-polarised) to 5.6 min (175 k-points) on 16 vCPUs (AMD EPYC), summing to 18 min.", "r²SCAN relaxation in a fixed cell, 9 runs (60 atoms, 18 k-points): from 38 s (4 steps) to 3.0 min (6 steps) on 16 vCPUs, summing to 12 min.", "Together these used 8.2 vCPU-hours.", "Its runs, timed or not, include those on the perfect crystal, but not any shared ones behind its elements' energies and its competing phases."]}}